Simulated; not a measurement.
{"formula": "Lu2O3", "space_group": "Ia-3", "property": "barrier to an ion's migration", "of": {"ion": "Lu", "charge": 3, "mechanism": "vacancy", "path": "the easiest"}, "method": {"name": "r²SCAN in a supercell, on paths from nudged elastic bands in the learned potential PET-MAD", "program": "The DFT code, with UPET 0.3.1 and ASE 3.30 for the paths"}, "notes": ["The barrier is the least energy, above the lowest form of one isolated vacancy, at which the hops that were found join into an endless path. The energy to make the vacancy, its binding to other defects, and zero-point motion are left out.", "The potential's own values and the size corrections come from structures that the learned potential PET-MAD relaxed and DFT didn't. The potential was trained on r²SCAN, and has no notion of charge.", "Each energy has its own size correction, for the strain between the defect and its periodic copies, which the potential finds in a cell of 320 atoms. By a sum over point charges, the charge's interaction with its copies makes the barrier too high by about 1.4 eV divided by the static permittivity, which wasn't calculated.", "An element's sites are numbered in the order in which the structure lists them.", "The search follows a limited number of forms and hops, and can miss a lower path.", "Fixed settings of the search for hops, unless a run says otherwise: BFGS relaxes the defect's forms to 0.015 eV/Å or for 150 steps, whichever comes first. A band starts with 5 to 9 images between its ends, and has springs of 1 eV/Å² and the improved tangent. FIRE moves it to 0.3 eV/Å or for 25 steps, and then, with its top image climbing and looser limits for the others, to 0.04 eV/Å or for 80 steps. A band that passes a resting place is split there. A top image that hasn't settled is then moved on its own, by BFGS. A hop is given up if its ends relax to other places, if over 0.12 eV/Å is left on its top image, or if an atom jumps over 2.2 Å between images. In a larger cell BFGS relaxes each form and saddle to 0.01 eV/Å or for 110 steps, with a saddle kept from moving along its band. Any band still running 120 minutes into the search is stopped, and so is any relaxation at 180 minutes.", "Fixed settings of DFT's correction of a hop: it takes up to 10 quasi-Newton steps, which start from the potential's force constants and move no atom over 0.2 Å. They end once the next is predicted to change the energy by under 0.02 eV, or 0.06 after the last that is allowed, and that change is added. A saddle whose first forces reach 0.15 eV/Å (rms) is also tested by a step off it, if any step is left.", "The remaining notes are on the crystal's structure and ground state.", "The gap in r²SCAN is typically 20 to 30% too narrow, by our tests."], "caution": "The crystal's structure or ground state is in some doubt; see the notes after the results.", "structure": {"cell": {"a": 10.359}, "sites": [["Lu", "8a", 0, 0, 0], ["Lu", "24d", 0.2831, 0, 0.25], ["O", "48e", 0.0975, 0.1417, 0.6299]], "relaxed_in": "r²SCAN", "starting_structure": "a calculated one from the Materials Project"}, "values": {"barrier_eV": 2.46, "path_crosses_the_crystal": "in all three directions", "hops_calculated_in_DFT": [{"between": "Lu1 and Lu2", "length_Å": 3.91, "saddle_above_the_lowest_form_eV": 2.46}, {"between": "Lu2 and Lu2", "length_Å": 3.93, "saddle_above_the_lowest_form_eV": 2.69}], "neighbours_of_the_moving_ion": {"at_the_limiting_saddle": "3 O at 1.97 to 2.14 Å", "nearest_other_atom_there": "O at 2.77 Å", "nearest_O_there_had_they_not_moved": "1.72 to 2.16 Å", "nearest_O_when_it_is_on_its_lattice_site": "6 at 2.19 to 2.29 Å"}, "size_correction_in_the_barrier_eV": -0.07, "by_the_learned_potential_alone": {"barrier_eV": 2.29, "energies_along_the_limiting_hop_without_size_correction_eV": [0.0, 1.11, 2.35, 2.1, 1.87, 2.02, 2.22, 0.98, 0.26], "limiting_hop_bows_by_Å": 0.8}}, "ground_state": {"method": "r²SCAN", "program": "dft", "energy_above_hull_meV_per_atom": 0, "magnetic_order": "none"}, "notes_on_the_results": {"notes": ["The supercell has 80 atoms and repeats every 10.4 Å, with the crystal's lattice held. The vacancy is made by removing Lu³⁺, against a uniform background charge, so no polaron goes with it. A real vacancy may take a lower charge than that.", "As the potential relaxes it, without DFT, the vacancy is lowest at Lu1. It is 0.30 eV higher at Lu2.", "In the potential, and before any correction for the cell's size, the limiting hop has a resting place on the way, 0.48 eV below the saddle.", "On the potential's vacancy and saddle, r²SCAN found forces of 0.09 eV/Å (rms). Relaxing them in r²SCAN moved atoms by up to 0.05 Å. That took 1 step for the vacancy and 1 step for the saddle.", "In the supercell the potential has 2.35 eV for the saddle that limits its own easiest path, and on the same structures, with no atom moved, a second potential, PET-OMat, has 2.43 eV.", "The remaining notes are on the crystal's structure and ground state.", "Learned potentials relaxed some other structures of this formula and put them higher, and DFT didn't calculate them, so one may still be lower."]}, "run_times": {"this_property": ["The learned potential PET-MAD, relaxations and nudged elastic bands for a vacancy's hops (79 atoms, at least 4 paths, minima and saddles relaxed again with 319 atoms): 3.9 min on 16 vCPUs (Intel Xeon).", "The learned potential PET-MAD, finite-difference Hessian to precondition DFT's steps, 3 runs (79 atoms): 50 to 55 s each on 4 vCPUs, summing to 2.6 min.", "r²SCAN single point, 6 runs (79 atoms, 1 k-point, charged cell): 23 to 28 s each on 4 vCPUs (AMD EPYC), summing to 2.6 min.", "Together these used 83 vCPU-minutes."]}}